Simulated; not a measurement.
{"formula": "Ce3Rh3Si2", "space_group": "Pnma", "property": "Bader charges", "method": {"name": "r²SCAN, with Bader's analysis of the density", "program": "our DFT code", "known_error": "In our tests on over 100 crystals, our DFT code's and VASP's mean charges of an element differed by 0.01 e in the median, and by about 0.3 e at most, in perchlorates, where our DFT code's match a calculation with all the electrons."}, "notes": ["Sites are numbered by element in the order of the structure's list, and are given only where an element's atoms differ by 0.05 e or more.", "A Bader charge is not an oxidation state: in a salt it's usually smaller, and in an alloy it also counts how the atoms share the space.", "Our own script averages the atoms' charges, and gives any maximum of the density on a bond between two like atoms of a non-metal or metalloid to those atoms.", "The remaining notes are on the crystal's structure and ground state.", "r²SCAN leaves the 4f electron of trivalent Ce at the Fermi level, which can make an insulator a metal. A partly filled 4f shell has several states in r²SCAN, and a calculation can end in one that is up to 0.1 eV per atom above the lowest.", "r²SCAN can give a metal moments that are too large, or that the real one lacks, and can choose the wrong order."], "caution": "Some of these results are doubtful; see the notes after them.", "values": {"mean_charges_e": null}, "structure": {"cell": {"a": 7.737, "b": 14.867, "c": 5.724}, "sites": [["Ce", "4c", 0.1609, 0.25, 0.1161], ["Ce", "8d", 0.0276, 0.1078, 0.6468], ["Rh", "4c", 0.3157, 0.25, 0.5602], ["Rh", "8d", 0.1595, 0.037, 0.0984], ["Si", "8d", 0.1283, 0.5974, 0.857]], "relaxed_in": "r²SCAN", "starting_structure": "a calculated one from the Materials Project"}, "ground_state": {"method": "r²SCAN", "program": "our DFT code", "energy_above_hull_meV_per_atom": 10, "magnetic_order": "ferromagnetic", "kind_of_order_is_decided_in_this_method": false}, "notes_on_the_results": {"notes": ["A run for this analysis departs from the ground state's: a moment differs by 1.67 μB. So one of the two isn't converged, or they are in different states. For that reason its figures, which follow, don't count as the crystal's values.", "Bader charges, in e, as each element's mean: Ce +1.37, Rh −1.30 and Si −0.10.", "Where an element's atoms differ, their charges by site are: Ce1 +1.30, Ce2 +1.41, Rh1 −1.51 and Rh2 −1.20.", "The atoms' regions have mean volumes, in Å³, of: Ce 21.2, Rh 22.9 and Si 16.2.", "The remaining notes are on the crystal's structure and ground state.", "The magnetic order is undecided, since the lowest states are too close to rank with confidence.", "A distortion to a lower symmetry shifts atoms by up to 0.02 Å, which is averaged out in the structure that is given."]}, "run_times": {"this_property": ["Our DFT code, r²SCAN single point with Bader charges, with its SCF unconverged (32 atoms, 140 k-points, spin-polarised): 30 min on 16 vCPUs (AMD EPYC).", "Our DFT code, r²SCAN single point with Bader charges (32 atoms, 140 k-points, spin-polarised): 60 min on 32 vCPUs (AMD EPYC).", "Together these used 40 vCPU-hours."]}}